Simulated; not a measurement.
{"formula": "CmNi2Pt3", "space_group": "P6/mmm", "property": "optical response and colour of a metal", "method": {"name": "r²SCAN", "program": "dft", "known_error": "In our tests on 21 metals, its reflectance near 633 nm missed the measured one by 4 percentage points in the median, but by 19 to 28 in copper, TiN and AuAl₂, and in an earlier test by 38 in VN."}, "notes": ["The spectrum is that of independent particles, without local fields or spin–orbit coupling. The free electrons' damping isn't calculated, but taken as 0.1 eV. The transitions between bands are smeared by 0.1 eV, and their lifetimes, which would smooth peaks and dips, are left out.", "A reflectance is a flat surface's at normal incidence, and the colour is that of its mirror reflection in daylight. They and ε are means over polarisations. The film is free-standing and has that mean ε, and the sunlight is AM1.5G. The sphere is far smaller than the wavelength, and a value for a range is a mean over photon energy.", "These are the figures of the magnetic order that is given, and can change much with that order. The plasma energy and colour can be far off if the moments are false. Correlation, which makes the electrons of a narrow f band heavier, is left out, so the real plasma energies are probably lower. r²SCAN misplaces the f levels of Cm, so the transitions from or to them are unreliable.", "The lowest plasmon is taken as the first energy at which ε₁ rises through zero with an ε₂ under 2, or under 5 if that zero is sharp.", "The remaining notes are on the crystal's structure and ground state.", "Nearly all the compounds of Cm from which the hull is built are copies of like elements' compounds, so a missing competing phase is likelier than usual.", "r²SCAN can choose the wrong magnetic order in a metal."], "caution": "The crystal's structure or ground state is in some doubt; see the notes after the results.", "structure": {"cell": {"a": 5.303, "c": 4.037}, "sites": [["Cm", "1a", 0, 0, 0], ["Ni", "2c", "1/3", "2/3", 0], ["Pt", "3g", 0.5, 0, 0.5]], "relaxed_in": "r²SCAN", "starting_structure": "a guess, made by putting other elements into another crystal's structure, with its cell estimated from like compounds, by learned potentials and a fit to DFT's volumes"}, "values": {"unscreened_plasma_energy_of_free_electrons_eV": 4.65, "least_unscreened_plasma_energy_over_polarisations_eV": 4.33, "polarisation_of_plasmon_and_onset": "along c", "lowest_plasmon_eV": null, "interband_onset_eV": null, "reflectance_percent": {"450 nm": 58, "550 nm": 61, "633 nm": 63, "650 nm": 65}, "permittivity_at_633_nm": {"ε1": -8.4, "ε2": 20}, "interband_ε2": {"0.5 eV": 67, "0.75 eV": 62, "1 eV": 52, "1.25 eV": 41, "1.5 eV": 33, "2 eV": 20, "3 eV": 15, "5 eV": 6.2}, "plasmonic_quality_−ε1/ε2_at_633_nm": 0.41, "colour_CIELAB": {"L*": 82, "a*": 1, "b*": 2, "C*": 2}, "sunlight_absorbed_by_an_opaque_piece_percent": 34, "daylight_through_a_10_nm_film_percent": 22, "width_of_hyperbolic_range_eV": 0.0, "absorption_of_a_small_sphere_in_water_um2_per_um3": {"400 to 700 nm": 15, "700 to 1350 nm": 3.6}, "mean_interband_ε2_from_800_to_2500_nm": 50}, "ground_state": {"method": "r²SCAN", "program": "dft", "energy_above_hull_meV_per_atom": 9, "magnetic_order": "ferromagnetic", "kind_of_order_is_decided_in_this_method": false}, "notes_on_the_results": {"notes": ["The free electrons' plasma energy is 4.65 eV (4.3 across c and 5.2 along c). The plasmon is given for light polarised along c, where the crystal conducts best. That polarisation's ε₁ first rises through zero at 6.44 eV, but with an ε₂ of 3.4 that is too damped to count as a plasmon. With such a loss a zero counts only if its width is under a fifth of its energy, and this one's width is 2.47 eV. That polarisation has no plasmon up to 24 eV.", "For light polarised along c, the ε₂ of the transitions between bands is already over 1 at 0.3 eV, the lowest energy that is looked at, so no onset is given.", "At 633 nm, depending on the polarisation, it reflects 60% across c and 69% along c, a contrast of 8 points by the unrounded values.", "The absorption of a small sphere of it in water has no strong, clear peak between 0.5 and 5 eV, but rises to 85 μm² per μm³ by 5 eV. The sphere's plasmon needs ε₁ near −3.5 and a small ε₂.", "From 6.45 eV to 6.94 eV, ε₁ is negative for one polarisation and positive for another, and that is the widest of several such stretches. But to count as hyperbolic it has to be larger in size than ε₂ in both, and no such range is 0.05 eV wide. Within that stretch it comes nearest at 6.60 eV, where ε is −0.38 + 4.0i across c and 0.35 + 3.6i along c.", "The remaining notes are on the crystal's structure and ground state.", "The magnetic order is undecided, since the lowest states are too close to rank with confidence."]}, "run_times": {"this_property": ["r²SCAN single point with independent-particle optics (6 atoms, 12×12×12 k-mesh, 67 empty bands, k·p interpolation between the k-points, spin-polarised): 45 min on 4 vCPUs (AMD EPYC)."]}}